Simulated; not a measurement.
{"formula": "Ag2Se2O7", "space_group": "P2_1/c", "property": "Bader charges", "method": {"name": "r²SCAN, with Bader's analysis of the density", "program": "our DFT code", "known_error": "In our tests on over 100 crystals, our DFT code's and VASP's mean charges of an element differed by 0.01 e in the median, and by about 0.3 e at most, in perchlorates, where our DFT code's match a calculation with all the electrons."}, "notes": ["Sites are numbered by element in the order of the structure's list, and are given only where an element's atoms differ by 0.05 e or more.", "A Bader charge is not an oxidation state: in a salt it's usually smaller, and in an alloy it also counts how the atoms share the space.", "Our own script averages the atoms' charges, and gives any maximum of the density on a bond between two like atoms of a non-metal or metalloid to those atoms.", "The remaining notes are on the crystal's structure and ground state.", "r²SCAN puts Cu's and Ag's filled d levels too high, so such a compound's gap is typically 0.8 to 1.5 eV too narrow, and can close."], "values": {"mean_charges_e": {"Ag": 0.82, "Se": 2.9, "O": -1.06}, "charges_of_unlike_sites_e": {"O1": -1.14, "O2": -1.04, "O3": -1.05, "O4": -1.06}, "mean_basin_volumes_Å3": {"Ag": 19.4, "Se": 8.7, "O": 15.7}}, "structure": {"cell": {"a": 4.989, "b": 11.479, "c": 5.821, "beta": 95.05}, "sites": [["Ag", "4e", 0.4029, 0.1489, 0.6126], ["Se", "4e", 0.1289, 0.6151, 0.3384], ["O", "2a", 0, 0, 0], ["O", "4e", 0.1354, 0.1902, 0.2546], ["O", "4e", 0.2762, 0.5491, 0.1354], ["O", "4e", 0.3373, 0.6837, 0.5229]], "relaxed_in": "r²SCAN", "starting_structure": "a calculated one from the Alexandria database"}, "ground_state": {"method": "r²SCAN", "program": "our DFT code", "energy_above_hull_meV_per_atom": 57, "magnetic_order": "none"}, "notes_on_the_results": {"notes": ["The remaining notes are on the crystal's structure and ground state.", "Another structure of this formula, one built by analogy with a form of Ag₂S₂O₇, in space group P-1, lies 37 meV per atom below the crystal."]}, "run_times": {"this_property": ["Our DFT code, r²SCAN single point with Bader charges (22 atoms, 120 k-points): 19 s on 16 vCPUs (Intel Xeon)."]}}